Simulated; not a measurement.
{"series": "Capture at the (+1/0) level of Y on a group-IV site, in several hosts", "what_changes": "the host", "about": "These values are gathered from the members' own records, and the series may have further members that aren't given here. A pair of members is compared in the methods that have both. The methods disagree on it if two put it in opposite orders, each by more than any stated margin, and it's otherwise too close to tell if one is within that margin. Signs are counted likewise. A percentage is null where the mean size is within the margin. Agreement between methods doesn't show that they're right.", "quantities": [{"quantity": "the level above the valence band, in eV", "methods_and_checks": ["DFT, in supercells of 120 to 224 sites, with the screened hybrid HSE06, r²SCAN with 1/ε∞ of exact exchange (DD-r²SCAN), the middle-range hybrid HISS and plain r²SCAN. Each has its own band edges and its own curves, along the line between the two charges' minima. A small v is a vacancy. HSE06's levels passed their lab check, missing 55 measured ones, mostly in Si, Ge and GaN, by 0.13 eV on average (10% of the gap), while HISS's and r²SCAN's failed it. HSE06's differences within a host missed by 0.14 eV, nearly their own mean size, its only three in oxides were about 0.4 eV too shallow, and no gate oxide or silicon nitride was checked."], "members": [{"member": "Y_Ge in germanium", "note": "0 is never the stable charge. Its own record has further notes. In Y_Ge(+1), Y has left its site. In Y_Ge(0), Y has left its site.", "HSE06": 0.05, "DD-r²SCAN": 0.02}, {"member": "Y_Si in SiGe, ordered as zinc blende (the real alloy is random)", "note": "Its own record has further notes.", "HSE06": 0.14, "DD-r²SCAN": 0.11, "HISS": 0.13, "r²SCAN": 0.05}, {"member": "Y_Si in silicon", "note": "Its own record has further notes.", "HSE06": 0.25, "DD-r²SCAN": 0.25, "r²SCAN": 0.14}, {"member": "Y_Si in 4H-SiC", "note": "It lies on the quasi-cubic site of Si. Its own record has further notes. It's outside the gap in r²SCAN.", "HSE06": 0.24, "DD-r²SCAN": 0.41, "HISS": 0.49}, {"member": "Y_C in diamond", "note": "Its own record has further notes.", "HSE06": 1.17, "DD-r²SCAN": 1.39, "HISS": 1.62, "r²SCAN": 0.72}]}, {"quantity": "the mean of the two charges' relaxation energies, in eV", "methods_and_checks": ["DFT, in supercells of 120 to 224 sites, with the screened hybrid HSE06, r²SCAN with 1/ε∞ of exact exchange (DD-r²SCAN), the middle-range hybrid HISS and plain r²SCAN. Each has its own band edges and its own curves, along the line between the two charges' minima. A small v is a vacancy. These missed their lab check: 20 in HSE06, mostly in GaN, were too large by 0.17 eV on average (53% of their mean), as an offset and not a factor, though changes within a host were good to 28%."], "members": [{"member": "Y_Ge in germanium", "note": "0 is never the stable charge. Its own record has further notes. In Y_Ge(+1), Y has left its site. In Y_Ge(0), Y has left its site."}, {"member": "Y_Si in SiGe, ordered as zinc blende (the real alloy is random)", "note": "Its own record has further notes. HISS's rests on an extended curve.", "HSE06": 0.26, "DD-r²SCAN": 0.24, "HISS": 0.31, "r²SCAN": 0.2}, {"member": "Y_Si in silicon", "note": "Its own record has further notes.", "HSE06": 0.22, "DD-r²SCAN": 0.2, "r²SCAN": 0.16}, {"member": "Y_Si in 4H-SiC", "note": "It lies on the quasi-cubic site of Si. Its own record has further notes. In HSE06, DD-r²SCAN, HISS and r²SCAN Y_Si(0) changes its electronic state on the way to the conduction band, probably as its remaining hole hops to the carrier's atom.", "HSE06": 0.39, "DD-r²SCAN": 0.43, "HISS": 0.51, "r²SCAN": 0.25}, {"member": "Y_C in diamond", "note": "Its own record has further notes.", "HSE06": 0.09, "DD-r²SCAN": 0.11, "HISS": 0.12, "r²SCAN": 0.08}]}, {"quantity": "the classical barrier to capturing a hole, in eV, where the level is in the gap and the curves give one under 2.5", "methods_and_checks": ["DFT, in supercells of 120 to 224 sites, with the screened hybrid HSE06, r²SCAN with 1/ε∞ of exact exchange (DD-r²SCAN), the middle-range hybrid HISS and plain r²SCAN. Each has its own band edges and its own curves, along the line between the two charges' minima. A small v is a vacancy. These missed their lab check: half of 16 in HSE06 were 0.12 to 2.3 eV where the measured activation energy is under 0.09, so a high one doesn't show that the real capture is slow."], "members": [{"member": "Y_Ge in germanium", "note": "0 is never the stable charge. Its own record has further notes. In Y_Ge(+1), Y has left its site. In Y_Ge(0), Y has left its site. HSE06's rests on an extended curve.", "HSE06": 0.0, "DD-r²SCAN": 0.0}, {"member": "Y_Si in SiGe, ordered as zinc blende (the real alloy is random)", "note": "Its own record has further notes.", "HSE06": 0.06, "DD-r²SCAN": 0.05, "HISS": 0.05}, {"member": "Y_Si in silicon", "note": "Its own record has further notes.", "HSE06": 0.0, "DD-r²SCAN": 0.0, "r²SCAN": 0.01}, {"member": "Y_Si in 4H-SiC", "note": "It lies on the quasi-cubic site of Si. Its own record has further notes. HSE06's rests on an extended curve.", "HSE06": 0.02, "DD-r²SCAN": 0.0, "HISS": 0.0}, {"member": "Y_C in diamond", "note": "Its own record has further notes. HSE06's is over 2.5. r²SCAN's rests on an extended curve."}]}]}